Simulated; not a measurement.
{"formula": "LaZn3As3", "space_group": "Pnma", "property": "point defect", "of": {"defect": "interstitial La"}, "method": {"name": "r²SCAN supercell at one k-point, searched from several starting structures in PBEsol, corrected for its size, and set against HSE06's band edges", "program": "VASP 6.6.1, with our DFT code for the band edges and the permittivity, and pydefect 0.10.1 for the correction"}, "notes": ["Charges from +3 to +1 were calculated, in a supercell of 84 atoms whose images lie 11.6 Å apart. There, at one mean-value k-point, away from Γ, VASP relaxed nine defect structures with PBEsol, and then, with r²SCAN, the best at each charge that the defect held. A relaxation stops, often at its first step in the second functional, once it is predicted to gain under 4 meV more in the first or 8 meV in the second, and that gain is counted. One that runs out of steps may have up to 50 meV left. The size correction (after Kumagai and Oba) uses a static permittivity of 23 to 32 by axis, from our DFT code's perturbation theory with r²SCAN. That functional gives this crystal a direct gap of only 0.50 eV, so the permittivity is a rough one, from a coarse k-mesh that avoids the points of high symmetry.", "Only its likeliest places were calculated, so a lower one may have been missed. Only the nearest neighbours are listed, so longer bonds may be left out."], "caution": "Some of these results are doubtful; see the notes after them.", "values": {"host_band_gap_eV": 0.44, "stable_charges": [3, 2, 1, 0], "further_charges_may_be_stable": true, "transition_levels": [{"charges": "+3/+2", "above_valence_band_eV": 0.39, "below_conduction_band_eV": 0.05, "kind": "shallow donor"}, {"charges": "+2/+1", "above_valence_band_eV": 0.42, "below_conduction_band_eV": 0.02, "kind": "shallow donor"}, {"charges": "+1/0", "above_valence_band_eV": 0.44, "below_conduction_band_eV": 0.01, "kind": "shallow donor"}], "formation_energy_with_fermi_level_at_valence_band_top_eV": {"+3": 2.44, "+2": 2.83, "+1": 3.25, "0": 3.69}, "formation_energy_with_fermi_level_in_mid_gap_eV": 3.11, "growth_for_these_energies": {"favours_the_defect": "most", "chemical_potentials_from_elements_at_0_K_eV": {"La": -3.05}, "in_equilibrium_with": ["solid LaAs from the Materials Project", "solid LaZn₁₃ from the Materials Project"]}, "opposite_growth": {"chemical_potentials_from_elements_at_0_K_eV": {"La": -3.71}, "in_equilibrium_with": ["solid Zn₃As₂ from the Materials Project", "solid ZnAs₂ from the Materials Project"], "adds_to_formation_energy_eV": 0.66}}, "structure": {"cell": {"a": 12.613, "b": 4.1, "c": 11.563}, "sites": [["La", "4c", 0.1622, 0.25, 0.0602], ["Zn", "4c", 0.0511, 0.25, 0.7655], ["Zn", "4c", 0.2211, 0.25, 0.3485], ["Zn", "4c", 0.4339, 0.25, 0.9643], ["As", "4c", 0.138, 0.25, 0.5664], ["As", "4c", 0.3543, 0.25, 0.7634], ["As", "4c", 0.4139, 0.25, 0.382]], "relaxed_in": "r²SCAN", "starting_structure": "a measured one from the Crystallography Open Database"}, "ground_state": {"method": "r²SCAN", "program": "our DFT code", "energy_above_hull_meV_per_atom": 0, "magnetic_order": "none"}, "notes_on_the_results": {"notes": ["Aligned by the mean electrostatic potential, HSE06's valence-band top lies 0.08 eV below r²SCAN's, and its conduction-band bottom 0.02 eV above r²SCAN's, whose gap is 0.35 eV with the supercell's settings. Unless it is said below, a deep level stays put while those edges move, so its depth changes by that edge's shift.", "The level (+3/+2) is shallow: no deeper state of its electron was found by a search that began in PBEsol, and a hydrogen-like model with a calculated band mass of 0.35 free-electron masses binds it by roughly 0.053 eV. The level (+2/+1) is shallow: no deeper state of its electron was found by a search that began in PBEsol, and a hydrogen-like model with a calculated band mass of 0.35 free-electron masses binds it by roughly 0.024 eV. The level (+1/0) is shallow: no supercell had that charge, and a hydrogen-like model with a calculated band mass of 0.35 free-electron masses binds it by under 0.01 eV.", "At a charge of +3, it has 6 As at 2.84 to 3.28 Å and 6 Zn at 2.95 to 3.10 Å, and one Zn atom has moved 1.4 Å away from it.", "At a charge of +1 it or the atoms near it can rearrange, but the best such structure that was found misses being stable by 0.54 eV where it comes nearest: it has 6 As at 2.83 to 3.08 Å and 6 Zn at 2.93 to 3.28 Å, and one Zn atom has moved 1.2 Å away from it.", "From its element at 0 K, whatever else that would form, it costs 3.05 eV less.", "Where La has a partly filled d or f shell, its levels are less sure, since r²SCAN misplaces such a shell. Much of the conduction-band bottom lies on La, whose 4f levels r²SCAN misplaces, so the defect's levels are less sure than usual. No run was made at a charge of 0, so a deeper state there isn't ruled out. No run was made at a negative charge, since the search stops where PBEsol shows no level of the defect's own for more electrons, so such a state isn't ruled out.", "Another form of this crystal is 3 meV per atom lower, so this one may be unstable to a distortion that this supercell can't hold.", "The remaining notes are on the crystal's structure and ground state.", "In r²SCAN, a gap as narrow as this crystal's is often half the real one, or less."], "on_the_method": {"known_error": "This sort of defect wasn't checked systematically, but donors' levels deeper than 0.1 eV were 0.4 eV from measured ones on average, and anion vacancies' 0.6 eV; formation energies were 0.5 eV off for Schottky and Frenkel pairs, nearly all in halides, and a like calculation of neutral oxygen vacancies was 0.8 eV off."}}, "run_times": {"this_property": ["Our DFT code, r²SCAN single point (28 atoms, 20 k-points): 16 s on 4 vCPUs (Intel Xeon 6975P-C).", "Our DFT code, HSE06 single point with band energies (28 atoms, 24 k-points, bands at 1 k-point): 7.1 min on 32 vCPUs (Intel Xeon).", "Our DFT code, r²SCAN single point with band energies (28 atoms, 32 k-points, bands at 4 k-points): 42 s on 4 vCPUs (Intel Xeon).", "Our DFT code, r²SCAN DFPT permittivity and Born charges with their ground state (28 atoms, 12 k-points): 12 min on 16 vCPUs (Intel Xeon).", "Our DFT code, r²SCAN DFPT Γ-point phonons with their ground state (28 atoms, 12 k-points): 39 min on 16 vCPUs (Intel Xeon).", "pydefect, finite-size charge corrections, 12 runs: 2 to 3 s each on 4 vCPUs (AMD EPYC), summing to 27 s.", "Its runs, timed or not, include those on the perfect crystal, and any on an element, but not those behind its hull of competing phases."]}}